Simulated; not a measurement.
{"formula": "C9H14F6N3P", "space_group": "P-1", "property": "band gap", "method": {"name": "HSE06, without phonons or spin–orbit coupling, but for the values that name the coupling", "program": "dft", "known_error": "In our tests on crystals of molecules or rare-gas atoms, HSE06's gap was 2 to 4.6 eV narrower than our G₀W₀'s and 3.8 narrower than one measured band gap, though 0.3 above one edge of absorption."}, "notes": ["Coordinates of k are in the reciprocal axes of the conventional cell."], "values": {"band_gap_eV": 5.76, "gap_type": "indirect, but nearly direct", "valence_top_at": "zone-boundary point k = (0, 0.5, 0.5)", "conduction_bottom_at": "zone-boundary point k = (0, 0, 0.5)", "least_direct_gap_eV": 5.78, "least_direct_gap_at": "zone-boundary point k = (0, 0, 0.5)", "band_gap_with_spin_orbit_eV": 5.76}, "structure": {"cell": {"a": 8.34, "b": 8.661, "c": 9.305, "alpha": 74.78, "beta": 66.64, "gamma": 77.41}, "sites": [["C", "2i", 0.0921, 0.2022, 0.2786], ["C", "2i", 0.0773, 0.8547, 0.6288], ["C", "2i", 0.1213, 0.2489, 0.1005], ["C", "2i", 0.3043, 0.2986, 0.0032], ["C", "2i", 0.2977, 0.5012, 0.7553], ["C", "2i", 0.3054, 0.4918, 0.6092], ["C", "2i", 0.3494, 0.2424, 0.7408], ["C", "2i", 0.358, 0.262, 0.4691], ["C", "2i", 0.385, 0.0654, 0.7766], ["H", "2i", 0.0236, 0.3497, 0.0797], ["H", "2i", 0.1041, 0.1477, 0.0609], ["H", "2i", 0.0955, 0.3058, 0.3234], ["H", "2i", 0.1929, 0.1053, 0.3014], ["H", "2i", 0.2625, 0.1776, 0.5089], ["H", "2i", 0.2779, 0.6025, 0.8099], ["H", "2i", 0.2866, 0.0117, 0.7628], ["H", "2i", 0.2899, 0.5835, 0.5103], ["H", "2i", 0.324, 0.4021, 0.0374], ["H", "2i", 0.3358, 0.3601, 0.376], ["H", "2i", 0.382, 0.0216, 0.8981], ["H", "2i", 0.4081, 0.2009, 0.016], ["H", "2i", 0.491, 0.1991, 0.4253], ["H", "2i", 0.5148, 0.0271, 0.6934], ["P", "2i", 0.1751, 0.7282, 0.1748], ["N", "2i", 0.2145, 0.8966, 0.5576], ["N", "2i", 0.325, 0.3454, 0.835], ["N", "2i", 0.3378, 0.3307, 0.6029], ["F", "2i", 0.0256, 0.8707, 0.1437], ["F", "2i", 0.0654, 0.5955, 0.1746], ["F", "2i", 0.0743, 0.7118, 0.3653], ["F", "2i", 0.2784, 0.7418, 0.9837], ["F", "2i", 0.2876, 0.8602, 0.1733], ["F", "2i", 0.3271, 0.5851, 0.2052]], "relaxed_in": "r²SCAN+rVV10", "starting_structure": "a measured one from the Crystallography Open Database"}, "ground_state": {"method": "r²SCAN+rVV10", "program": "dft", "energy_above_hull_meV_per_atom": 149, "band_gap_eV": 4.84, "magnetic_order": "none"}, "notes_on_the_results": {"notes": ["Spin–orbit coupling doesn't change the gap in r²SCAN on this structure, and so is taken not to change HSE06's.", "The remaining notes are on the crystal's structure and ground state.", "Its volume ends 9% smaller than in the measured structure from which it began. The calculation leaves out thermal and zero-point expansion."]}, "run_times": {"this_property": ["HSE06 single point with band energies (66 atoms, 12 k-points, bands at 6 k-points): 76 s on 16 vCPUs (Intel Xeon).", "r²SCAN single point, 2 runs (66 atoms): 16 s (3×3×3 k-mesh) and 37 s (80 k-points) on 16 vCPUs (Intel Xeon).", "r²SCAN single point with band energies, 2 runs (66 atoms, 3×3×3 k-mesh): 21 s (bands at 96 k-points) and 27 s (bands at 29 k-points) on 16 vCPUs.", "r²SCAN+SOC single point with band energies (66 atoms, 3×3×3 k-mesh, with a search for the band edges over many further k-points): 45 s on 16 vCPUs (Intel Xeon).", "Together these used 59 vCPU-minutes.", "Of these, the runs added for a study of the band edges with spin–orbit coupling (methods run: r²SCAN, r²SCAN+SOC) used 39 vCPU-minutes.", "A calculation may also rest on runs that weren't added for it."]}}